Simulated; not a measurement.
{"formula": "C4S3Cl4", "space_group": "P-1", "property": "effective masses", "method": {"name": "r²SCAN+rVV10 without spin–orbit coupling or phonons, as the bare bands' conductivity masses, averaged over each edge's carriers at 300 K", "program": "The DFT code and BoltzTraP2 26.3.1"}, "notes": ["A carrier's mass is the harmonic mean over directions.", "The distance to the next band is the least at one k-point, among the states within 0.1 eV of the edge.", "Coordinates of k are in the reciprocal axes of the conventional cell."], "caution": "Some of these results are doubtful; see the notes after them.", "values": {"electron_mass_mₑ": 3.5, "electron_masses_by_direction_mₑ": {"at 16° from [1−10]": 1.4, "at 15° from [110]": 9.1, "at 22° from c": 22}, "electron_density_of_states_mass_mₑ": 7.1, "effective_density_of_conduction_states_at_300_K_per_cm3": 4.7e+20, "conduction_bottom_at": "near k = (0.14, 0.02, −0.33)", "distance_to_the_next_conduction_band_eV": 0.0, "hole_mass_mₑ": 5.9, "hole_masses_by_direction_mₑ": {"at 4° from the normal to the ac plane": 3.6, "at 18° from [101]": 5.6, "at 16° from a": 19}, "hole_density_of_states_mass_mₑ": 5.5, "effective_density_of_valence_states_at_300_K_per_cm3": 3.2e+20, "valence_top_at": "zone-boundary point k = (0, 0.5, −0.5)", "distance_to_the_next_valence_band_eV": 0.02}, "structure": {"cell": {"a": 7.455, "b": 7.835, "c": 8.564, "alpha": 109.25, "beta": 103.42, "gamma": 97.31}, "sites": [["C", "2i", 0.159, 0.3276, 0.3608], ["C", "2i", 0.1888, 0.3925, 0.5457], ["C", "2i", 0.2251, 0.4669, 0.31], ["C", "2i", 0.2763, 0.5778, 0.625], ["S", "2i", 0.0439, 0.1076, 0.2143], ["S", "2i", 0.1161, 0.2569, 0.653], ["S", "2i", 0.3228, 0.6763, 0.4815], ["Cl", "2i", 0.2174, 0.4519, 0.107], ["Cl", "2i", 0.2589, 0.9644, 0.2298], ["Cl", "2i", 0.3362, 0.7108, 0.8382], ["Cl", "2i", 0.3573, 0.1628, 0.728]], "relaxed_in": "r²SCAN+rVV10", "starting_structure": "a measured one from the Crystallography Open Database"}, "ground_state": {"method": "r²SCAN+rVV10", "program": "dft", "energy_above_hull_meV_per_atom": 218, "magnetic_order": "none"}, "notes_on_the_results": {"notes": ["HSE06 puts the conduction bottom at Γ, so the electrons' masses may differ from these.", "The remaining notes are on the crystal's structure and ground state.", "In our tests on crystals of molecules, so narrow a gap in r²SCAN+rVV10 was typically 25 to 40% narrower than HSE06's, which may itself be too narrow."], "on_the_method": {"known_error": "We have no test on crystals of molecules or on bands as narrow as its electrons' and holes', whose masses depend strongly on the functional, and whose real carriers often hop as small polarons."}}, "run_times": {"this_property": ["r²SCAN+rVV10 single point with band energies, 6 runs (22 atoms, 3×3×3 k-mesh): from 5 s (bands at 1 k-point) to 23 s (bands at 320 k-points) on 16 vCPUs (AMD EPYC), summing to 94 s.", "BoltzTraP2, band interpolation and Boltzmann transport (22 atoms, 6 bands, 595 irreducible k-points): 6 s on 4 vCPUs (Intel Xeon).", "Together these used 25 vCPU-minutes."]}}